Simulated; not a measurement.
{"series": "Rh(cod)(Cp)* + O* → Rh(cyclo[CCHCHCHCH])(cod)* + OH* (cod is 1,5-cyclooctadiene, C8H12) (Cp is cyclopentadienyl, C5H5), on the clean faces of conductors", "what_changes": "the face", "about": "These values are gathered from the members' own records, and the series may have further members that aren't given here. A pair of members is compared in the methods that have both. The methods disagree on it if two put it in opposite orders, each by more than any stated margin, and it's otherwise too close to tell if one is within that margin. Signs are counted likewise. A percentage is null where the mean size is within the margin. Agreement between methods doesn't show that they're right.", "quantities": [{"quantity": "the reaction's energy, in eV", "methods_and_checks": ["Plane-wave PAW DFT. rev-vdW-DF2 made the structures and vibrations, from starts that learned potentials proposed, and r²SCAN+rVV10, optB88-vdW and RPBE are single points on those structures. optB88-vdW is close kin to rev-vdW-DF2, so their agreement shows little, and RPBE has no dispersion, so it binds large fragments too weakly. A star marks what is adsorbed. Each fragment is alone in its cell on a clean face, where a film that grows is crowded and rough. Energies are electronic, with no zero-point energy unless they say so. Against 9 binding energies of H, O and small molecules on Ru, Rh and Ir, derived from measurements, the mean absolute error was 0.33 eV (29% of the mean size) in rev-vdW-DF2, 0.49 (43%) in r²SCAN+rVV10, 0.33 (29%) in optB88-vdW and 0.29 (25%) in RPBE. In rev-vdW-DF2, all of them were too strong. RPBE's error is mostly that of NH₃ and two alkanes, which it binds too weakly or not at all. In rev-vdW-DF2, 7 differences between them of over 0.2 eV (0.61 on average) were 25% off, and 100% had the right sign. So rev-vdW-DF2 missed our pass mark (0.2 eV and 25%, with differences under 50% off and 85% right in sign). Trends between faces are barely tested. No measured case had a halogen, a precursor or a large ligand, or was on Mo or a compound. In all 26 whole reactions that were checked against tabulated enthalpies (of metal halides, carbonyls and RuO₄), all four methods put the way from the gaseous precursor to the film too far uphill, by a mean 1.6 to 1.9 eV a molecule (47% to 57% of the mean size). Their spread doesn't show this error, and how it's shared among the steps is unknown."], "members": [{"member": "Rh(100)", "note": "Rh(cod)(Cp)* is taken as it lands from the gas, with no full bond from its Rh to the slab. A form with one may be much lower, and may be the one in which it lands on another face. Rh(cyclo[CCHCHCHCH])(cod)* has a ring that lies on the slab, and holds its Rh by only one carbon, so it's well on the way to splitting.", "rev-vdW-DF2": -2.29, "r²SCAN+rVV10": -2.5, "optB88-vdW": -2.22, "RPBE": -1.23}, {"member": "Rh(111)", "note": "Rh(cod)(Cp)* is taken as it lands from the gas, with no full bond from its Rh to the slab. A form with one may be much lower, and may be the one in which it lands on another face. Rh(cyclo[CCHCHCHCH])(cod)* has a ring that lies on the slab, and holds its Rh by only one carbon, so it's well on the way to splitting.", "rev-vdW-DF2": -1.65, "r²SCAN+rVV10": -1.8, "optB88-vdW": -1.66, "RPBE": -0.75}, {"member": "Rh(211)", "note": "Rh(cod)(Cp)* has a ring that lies on the slab, and holds its Rh by only one carbon, so it's well on the way to splitting. Rh(cyclo[CCHCHCHCH])(cod)* has a ring that lies on the slab, and holds its Rh by only one carbon, so it's well on the way to splitting.", "rev-vdW-DF2": -1.25, "r²SCAN+rVV10": -1.35, "optB88-vdW": -1.2, "RPBE": -1.61}], "agreement": {"margin": 0.05, "all methods but RPBE": {"on_each_member's_sign": {"agree": 3, "disagree": 0}, "on_each_pair's_order": {"agree": 3, "disagree": 0}}, "all methods": {"on_each_member's_sign": {"agree": 3, "disagree": 0}, "on_each_pair's_order": {"agree": 1, "disagree": 2}}, "r²SCAN+rVV10 against rev-vdW-DF2": {"on_each_member's_sign": {"agree": 3, "disagree": 0}, "on_each_pair's_order": {"agree": 3, "disagree": 0}, "mean_difference": -0.153, "mean_absolute_difference_as_percent_of_the_mean_size": 8.9, "mean_absolute_difference_in_changes_between_members_as_percent_of_their_mean_size": 10.6}, "optB88-vdW against rev-vdW-DF2": {"on_each_member's_sign": {"agree": 3, "disagree": 0}, "on_each_pair's_order": {"agree": 3, "disagree": 0}, "mean_difference": 0.0367, "mean_absolute_difference_as_percent_of_the_mean_size": 2.5, "mean_absolute_difference_in_changes_between_members_as_percent_of_their_mean_size": 7.7}, "RPBE against rev-vdW-DF2": {"on_each_member's_sign": {"agree": 3, "disagree": 0}, "on_each_pair's_order": {"agree": 1, "disagree": 2}, "mean_difference": 0.533, "mean_absolute_difference_as_percent_of_the_mean_size": 44.7, "mean_absolute_difference_in_changes_between_members_as_percent_of_their_mean_size": 136.5}}}, {"quantity": "the barrier, as the rise from the reactants to the highest of them, the top and the products, in eV", "methods_and_checks": ["Plane-wave PAW DFT. rev-vdW-DF2 made the structures and vibrations, from starts that learned potentials proposed, and r²SCAN+rVV10, optB88-vdW and RPBE are single points on those structures. optB88-vdW is close kin to rev-vdW-DF2, so their agreement shows little, and RPBE has no dispersion, so it binds large fragments too weakly. A star marks what is adsorbed. Each fragment is alone in its cell on a clean face, where a film that grows is crowded and rough. Energies are electronic, with no zero-point energy unless they say so. Against 15 barriers of small molecules on Ru, Rh, Ir and NiAl, derived from measurements (three are those of functionals that match molecular beams, one of them RPBE), the mean absolute error was 0.41 eV (46% of the mean size) in rev-vdW-DF2, 0.50 (55%) in r²SCAN+rVV10, 0.35 (39%) in optB88-vdW and 0.16 (18%) in RPBE. On average rev-vdW-DF2 put the 7 from the gas 0.56 eV (77%) too low, the 5 splittings on the surface 0.29 eV (31%) too low and the 3 recombinations 0.28 eV (22%) too high. In rev-vdW-DF2, 29 differences between them of over 0.2 eV (0.87 on average) were 58% off, and 86% had the right sign. So rev-vdW-DF2 missed our pass mark (0.2 eV and 25%, with differences under 50% off and 85% right in sign). RPBE met it. Trends between faces are barely tested. No measured case had a halogen, a precursor or a large ligand, or was on Mo or a silicide. In all 26 whole reactions that were checked against tabulated enthalpies (of metal halides, carbonyls and RuO₄), all four methods put the way from the gaseous precursor to the film too far uphill, by a mean 1.6 to 1.9 eV a molecule (47% to 57% of the mean size). Their spread doesn't show this error, and how it's shared among the steps is unknown."], "members": [{"member": "Rh(100)", "note": "Rh(cod)(Cp)* is taken as it lands from the gas, with no full bond from its Rh to the slab. A form with one may be much lower, and may be the one in which it lands on another face. Rh(cyclo[CCHCHCHCH])(cod)* has a ring that lies on the slab, and holds its Rh by only one carbon, so it's well on the way to splitting.", "r²SCAN+rVV10": 0.87, "optB88-vdW": 0.87, "RPBE": 0.92}, {"member": "Rh(111)", "note": "Rh(cod)(Cp)* is taken as it lands from the gas, with no full bond from its Rh to the slab. A form with one may be much lower, and may be the one in which it lands on another face. Rh(cyclo[CCHCHCHCH])(cod)* has a ring that lies on the slab, and holds its Rh by only one carbon, so it's well on the way to splitting.", "rev-vdW-DF2": 1.17, "r²SCAN+rVV10": 1.23, "optB88-vdW": 1.18, "RPBE": 1.22}, {"member": "Rh(211)", "note": "Rh(cod)(Cp)* has a ring that lies on the slab, and holds its Rh by only one carbon, so it's well on the way to splitting. Rh(cyclo[CCHCHCHCH])(cod)* has a ring that lies on the slab, and holds its Rh by only one carbon, so it's well on the way to splitting.", "rev-vdW-DF2": 1.17, "r²SCAN+rVV10": 1.26, "optB88-vdW": 1.16, "RPBE": 1.13}]}]}